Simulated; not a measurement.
{"formula": "BaAgVS4", "space_group": "P2_1/m", "property": "Seebeck coefficient against doping and temperature", "of": {"carriers": "electrons"}, "method": {"name": "Boltzmann equation at a constant relaxation time, on r²SCAN's bands with spin–orbit coupling and without rVV10", "program": "The DFT code and BoltzTraP2 26.3.1", "known_error": "In our only tests with gaps over 1 eV in r²SCAN, on three oxides and TiCoSb, whose gaps reach 2.2 eV, it fell short of all 14 measured coefficients, typically by a third. Our checks add no k-points between the lines that a note describes, so a value can occasionally be off by several times what they show, above all where many bands cross near an edge, as in a supercell."}, "notes": ["Each mass is that of one parabolic band with as many electrons and the same conductivity or Seebeck coefficient. Those are of the electrons alone, and count the undoped crystal's own among them.", "The values without an axis are for grains of all orientations side by side. In so low a symmetry the axes are the conductivity's principal ones, which are found anew at each doping and temperature.", "While one sign of carrier conducts, the coefficient depends on how the relaxation time changes with energy, and not on its length. The second set of values has scattering in proportion to the density of states, which in doped crystals missed measurements by more, nearly always falling short, and sometimes had the wrong sign.", "Doping only moves the Fermi level in the static crystal's bands, which is crude at 10²¹ per cm³. Phonon drag and polarons are left out, and whether the crystal can be so doped or so heated isn't calculated.", "The remaining notes are on the crystal's structure and ground state.", "r²SCAN+rVV10 puts Cu's and Ag's filled d levels too high, so such a compound's gap is typically 0.6 to 1.1 eV too narrow, and can close."], "caution": "Some of these results are doubtful; see the notes after them.", "values": {"net_doping_per_cm3": [1e+18, 1e+19, 1e+20, 1e+21], "seebeck_coefficient_microvolt_per_K": {"300 K": [-568, -372, -189, -82], "600 K": [-689, -492, -299, -137], "900 K": [-442, -550, -359, -176]}, "seebeck_coefficient_with_scattering_by_density_of_states_microvolt_per_K": {"300 K": [-503, -307, -123, -14], "600 K": [-600, -402, -209, -50], "900 K": [-438, -464, -272, -93]}, "seebeck_coefficient_by_axis_microvolt_per_K": {"best conducting": {"300 K": [-564, -367, -201, -86], "600 K": [-700, -502, -309, -140], "900 K": [-436, -555, -363, -177]}, "second": {"300 K": [-579, -382, -184, -78], "600 K": [-683, -485, -293, -132], "900 K": [-429, -546, -356, -174]}, "third": {"300 K": [-560, -363, -181, -79], "600 K": [-683, -485, -293, -136], "900 K": [-470, -549, -358, -178]}}, "conductivity_over_relaxation_time_1e18_per_ohm_m_s": {"300 K": [0.015, 0.15, 1.4, 11], "600 K": [0.012, 0.11, 1.1, 9.0], "900 K": [0.012, 0.085, 0.83, 7.1]}, "conductivity_over_relaxation_time_by_axis_1e18_per_ohm_m_s": {"best conducting": {"300 K": [0.016, 0.16, 1.6, 14], "600 K": [0.013, 0.13, 1.3, 11], "900 K": [0.015, 0.1, 1.0, 8.7]}, "second": {"300 K": [0.016, 0.16, 1.5, 11], "600 K": [0.012, 0.12, 1.2, 9.0], "900 K": [0.013, 0.087, 0.85, 7.1]}, "third": {"300 K": [0.013, 0.13, 1.2, 8.2], "600 K": [0.0092, 0.091, 0.88, 6.8], "900 K": [0.0094, 0.067, 0.65, 5.5]}}, "undoped_seebeck_coefficient_microvolt_per_K": {"600 K": 199, "900 K": 162}, "undoped_seebeck_coefficient_with_scattering_by_density_of_states_microvolt_per_K": {"600 K": 0, "900 K": 56}, "undoped_seebeck_coefficient_by_axis_microvolt_per_K": {"best conducting": {"600 K": 327, "900 K": 206}, "second": {"600 K": 167, "900 K": 184}, "third": {"600 K": null, "900 K": null}}, "undoped_conductivity_over_relaxation_time_1e18_per_ohm_m_s": {"600 K": 0.00014, "900 K": 0.0096}, "undoped_conductivity_over_relaxation_time_by_axis_1e18_per_ohm_m_s": {"best conducting": {"600 K": 0.00018, "900 K": 0.012}, "second": {"600 K": 0.00014, "900 K": 0.0099}, "third": {"600 K": 0.0001, "900 K": 0.0068}}, "undoped_carriers_of_each_sign_per_cm3": {"600 K": 5100000000000000.0, "900 K": 4.5e+17}, "fermi_level_above_the_conduction_band_bottom_eV": {"300 K": [-0.11, -0.05, 0.03, 0.15], "600 K": [-0.28, -0.16, -0.04, 0.12], "900 K": [-0.48, -0.31, -0.13, 0.07]}, "conductivity_mass_in_electron_masses": {"300 K": [1.9, 1.9, 2.0, 2.6], "600 K": [2.4, 2.5, 2.5, 3.1], "900 K": [3.3, 3.3, 3.4, 4.0]}, "seebeck_mass_in_electron_masses": {"300 K": [1.8, 1.8, 1.9, 2.8], "600 K": [2.3, 2.3, 2.3, 2.7], "900 K": [2.5, 2.5, 2.5, 2.6]}, "highest_power_factor_over_relaxation_time_1e10_W_per_m_K2_s": {"300 K": 7.2, "600 K": 17, "900 K": 22}, "doping_at_that_power_factor_per_cm3": {"300 K": 9e+20, "600 K": 8e+20, "900 K": 1e+21}, "seebeck_coefficient_at_that_power_factor_microvolt_per_K": {"300 K": -84, "600 K": -148, "900 K": -176}, "with_a_coefficient_of_at_least_100_microvolt_per_K": {"highest_power_factor_over_relaxation_time_1e10_W_per_m_K2_s": {"300 K": 6.8}, "doping_at_that_power_factor_per_cm3": {"300 K": 6e+20}, "seebeck_coefficient_at_that_power_factor_microvolt_per_K": {"300 K": -101}}, "gap_of_these_bands_eV": 1.12}, "structure": {"cell": {"a": 5.778, "b": 6.878, "c": 8.759, "beta": 108.04}, "sites": [["Ag", "2e", 0.2259, 0.25, 0.3926], ["Ba", "2e", 0.2239, 0.25, 0.9088], ["V", "2e", 0.6829, 0.25, 0.3019], ["S", "2e", 0.8362, 0.25, 0.1017], ["S", "2e", 0.9286, 0.25, 0.5396], ["S", "4f", 0.4545, -0.0018, 0.2687]], "relaxed_in": "r²SCAN+rVV10", "starting_structure": "a calculated one from the Alexandria database"}, "ground_state": {"method": "r²SCAN+rVV10", "program": "dft", "energy_above_hull_meV_per_atom": 45, "magnetic_order": "none"}, "notes_on_the_results": {"notes": ["The undoped crystal's own electrons and holes change the coefficient by 10 μV/K or more up to 10¹⁸ per cm³ at 900 K, and the second set's often at heavier doping and lower temperature too. Those values hang on the gap, and on giving electrons and holes the same relaxation time. r²SCAN usually makes a gap too narrow. HSE06 gives these bands a gap of 1.83 eV.", "The bands have a gap of 1.12 eV, against a gap of 1.13 eV without spin–orbit coupling.", "Within 0.3 eV of their bottom, the conduction bands have minima at Γ (one valley), at Γ (one valley, 0.13 eV higher) and at the zone-boundary point k = (0, 0.5, 0.5) (one valley, 0.25 eV higher). Here k is in the reciprocal axes of the conventional cell. Valleys with a barrier of under 15 meV between them count as one. Where two bands cross, the interpolation can make the crossing look like a valley.", "The sums count the calculated bands' states within 1.2 eV of the band edges, with BoltzTraP2's limit on the Fermi function's argument (fd._FD_XMAX) set to 60. For the second set, our script finds the mean squared velocity at each energy in bins of 0.005 meV, on up to eight randomly shifted k-meshes.", "BoltzTraP2 interpolated the bands from 521 k-points that symmetry leaves distinct, and misses further points near the edges by about 1 meV. The crystal's lattice planes lie up to 8.3 Å apart, so each k-point near a band edge was put on a line of 12 across the zone, at right angles to those planes. As a check, the sums were repeated with lines of half as many, and with a Fourier series that is smoother from one line to the next, each time with other random shifts. That changes the given tables of Seebeck coefficients and conductivities by 5% or less, with a coefficient's size taken as at least 86 μV/K and at most 500. Any that it changes by over 5%, or doesn't give, is null, as is an axis's coefficient wherever its conductivity is. So is any mass or power factor that rests on one, or itself changes by over 10%, or whose best doping isn't settled.", "The undoped values hang on the gap, and the coefficient above all on the assumption that electrons and holes have the same relaxation time. At 600 K they hold only for a perfect crystal, since a real one's defects can outnumber so few carriers. At 300 K so few carriers cross the gap that they aren't given.", "The highest power factor is sought among the dopings of 10¹⁷ to 10²¹ per cm³ that give the coefficient the carriers' own sign, and leave the Fermi level within 0.5 eV of the gap. At 900 K it is still rising at one of those limits. At 300 K its coefficient is under 100 μV/K in size, so the carriers' own conduction of heat would leave a poor thermoelectric."]}, "run_times": {"this_property": ["r²SCAN single point (14 atoms, 30 k-points): 10 s on 4 vCPUs (AMD EPYC).", "r²SCAN single point (14 atoms, 144 k-points): 12 s on 16 vCPUs (AMD EPYC).", "r²SCAN single point with band energies (14 atoms, 30 k-points, bands at 74 k-points): 12 s on 16 vCPUs (AMD EPYC).", "r²SCAN single point with band energies, 3 runs (14 atoms, 30 k-points): from 10 s (bands at 8 k-points) to 12 s (bands at 11 k-points) on 4 vCPUs (AMD EPYC), summing to 33 s.", "r²SCAN+SOC single point with band energies, 3 runs (14 atoms, 30 k-points): from 16 s (bands at 5 k-points) to 90 s (bands at 124 k-points) on 16 vCPUs (Intel Xeon), summing to 2.5 min.", "r²SCAN+SOC single point with band energies, 2 runs (14 atoms, 30 k-points, bands at 195 k-points): 2.5 to 2.7 min each on 16 vCPUs (Intel Xeon).", "BoltzTraP2, band interpolation and Boltzmann transport, 3 runs (14 atoms, 13 bands): from 15 s (521 irreducible k-points) to 17 s (275 irreducible k-points) on 4 vCPUs (AMD EPYC), summing to 48 s.", "BoltzTraP2, band interpolation and search for valleys (14 atoms, 13 bands, 137 irreducible k-points): 3 s on 4 vCPUs (AMD EPYC).", "Together these used 2.3 vCPU-hours."]}}